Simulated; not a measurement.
{"formula": "Ba2AsSe5", "space_group": "Cm", "property": "plasma frequency and Fermi velocity", "method": {"name": "r²SCAN+rVV10", "program": "The DFT code and BoltzTraP2 26.3.1", "known_error": "In our tests on 28 metals, its plasma frequencies missed the measured ones by 13% in the median and were mostly too high, most of all in the magnets Fe and FeSn, at 1.7 and 2.6 times the measured."}, "notes": ["BoltzTraP2 interpolated the bands from 632 irreducible k-points. The sums over the Fermi surface are at 300 K, without spin–orbit coupling. The plasma frequency is Drude's, unscreened. All electrons are taken to have one mean free path λ, which isn't calculated. Correlations that make electrons heavier are left out."], "caution": "Some of these results are doubtful; see the notes after them.", "structure": {"cell": {"a": 8.379, "b": 10.774, "c": 6.746, "beta": 127.98}, "sites": [["Ba", "4b", 0, 0.244, 0], ["As", "2a", 0.1052, 0, 0.5666], ["Se", "2a", 0.2751, 0, 0.0063], ["Se", "2a", 0.4238, 0, 0.5647], ["Se", "2a", 0.7266, 0, 0.9807], ["Se", "4b", 0.4867, 0.2752, 0.5018]], "relaxed_in": "r²SCAN+rVV10", "starting_structure": "a calculated one from the Alexandria database"}, "values": {"plasma_frequency_eV": 2.81, "rms_fermi_velocity_1e5_m_per_s": 6.55, "resistivity_times_mean_free_path_1e-16_ohm_m2": 41.9, "lowest_plasma_frequency_eV": 0.58, "highest_plasma_frequency_eV": 4.75, "resistivity_times_mean_free_path_along_best_axis_1e-16_ohm_m2": 14.8, "resistivity_times_mean_free_path_along_worst_axis_1e-16_ohm_m2": 918}, "ground_state": {"method": "r²SCAN+rVV10", "program": "dft", "energy_above_hull_meV_per_atom": 120, "magnetic_order": "none"}, "notes_on_the_results": {"notes": ["The plasma frequency is 4.75 eV along b, 0.89 at 8° from [101] and 0.58 at 8° from [10−1], with a root mean square of 2.81. On their own k-mesh, these sums have 0.21 states per eV and atom at the Fermi level.", "The resistivity times λ is 14.8 × 10⁻¹⁶ Ω m² along b, 364 at 11° from [101] and 918 at 4° from [10−1], with a harmonic mean of 41.9.", "Its free electrons move almost only along one direction. Such a metal often opens a gap by a Peierls distortion, which needs a larger cell or less symmetry than the relaxation allows."]}, "run_times": {"this_property": ["r²SCAN+rVV10 single point with band energies, 5 runs (8 atoms, 192 k-points): from 13 s (bands at 88 k-points) to 76 s (bands at 257 k-points) on 16 vCPUs, summing to 2.8 min.", "BoltzTraP2, band interpolation and Boltzmann transport, 3 runs (8 atoms, 2 bands): from 2 s (632 irreducible k-points) to 3 s (257 irreducible k-points) on 4 vCPUs (AMD EPYC), summing to 8 s.", "Together these used 45 vCPU-minutes."]}}